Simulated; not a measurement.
{"material": "amorphous P₀.₉Ga₀.₁O₂.₄ on Ge", "family": "amorphous insulators on silicon, germanium and other cubic channels", "design": {"channel": "Ge", "host": "P", "guest": "Ga", "share": 0.1, "nitrogen": 0}, "what": "one periodic stack of amorphous P₀.₉Ga₀.₁O₂.₄ and Ge(001), with two interfaces", "formula": "Ga4Ge88O112P36", "method": "A stack is periodic, with two abrupt interfaces on Ge(001), and has no native oxide, interlayer, hydrogen or fixed charge. The insulator has just enough extra anions to take the electrons of the faces' cut bonds. The insulator was melted and quenched between the faces by the learned potential PET-MAD, with every mass set to 25 u, under restraints that keep the channel whole, its back bonds free of anions, the anions apart and the film unpolarised. Then r²SCAN relaxed it for up to about eight steps at one k-point, with the channel's inner planes held, and lined up the two sides by the potentials at their atoms. The insulator's edges are medians over 6 cells of the glass alone, which PET-MAD quenched and r²SCAN relaxed. They are from PBE0 with 1/ε∞ of exact exchange, in one snapshot of PET-MAD's zero-point and 300 K vibrations. The channel's edges are HSE06's at r²SCAN's lattice, with the valence edge raised as spin–orbit coupling raises r²SCAN's. The code is our DFT code, but for the channel's lattice and spin–orbit shift and the glass's ε∞, which are VASP's.", "check_against_measurements": {"summary": "This method failed its check, against internal photoemission from one group on 12 channels and photoemission from seven groups on silicon. Between channels, a change in the insulator's conduction edge over the channel's valence edge was 0.68 eV off (root mean square), where 0.5 was allowed and predicting no change gives 0.70. A change of insulator was 0.69 eV off for electrons, against 0.64, and 0.87 for holes, against 0.92. Without silica, both were about twice as far off as predicting no change. Against internal photoemission, the conduction edges of insulators other than silica lay 0.5 eV too low on silicon, on average, and 0.5 eV too high on germanium. Barriers for holes were 0.7 eV too high on average, and Al₂O₃'s and HfO₂'s on silicon 0.9 to 2.3 eV too high. Nine of the alloy channels weren't compared, SiGe among them. The channel's gap, which the barrier for electrons subtracts, is unchecked, as are the density, the permittivity and the bonds.", "properties": {}}, "caveats": ["The potential feels no long-range field, and it sets where the ions near the interface end up, and so the interface's dipole. Melting eight pairs again in r²SCAN moved their mean barriers by up to 0.7 eV, and the standard errors leave that out.", "A stack has a gap if r²SCAN gives it over 0.3 eV at its one k-point. The others are averaged in, and the mean is unsound if they are the majority.", "By our own rule, a cell is partly crystallised if its cations' strongest Bragg peak is over half a perfect crystal's. Glassy ones have 0.15 to 0.4 of it, and some lie between.", "The hybrid's gaps of these glasses can miss those of real films by about 2 eV either way. Silica's is 9.9 eV against a measured 8.9 (Afanas'ev and Stesmans, 2000)."], "this_stack": {"electron_barrier_ev": null, "hole_barrier_ev": null, "r2scan_gap_at_one_k_point_ev": 0.108}, "mean_of_all_stacks": {"electron_barrier_ev": null, "hole_barrier_ev": null, "percent_with_a_gap": 30.0}, "partly_crystallised": false, "strongest_bragg_peak_of_the_cations": 0.217, "mean_atom_of_the_channel_faces": {"bonds_to_insulator_anions": 2.188, "bonds_to_insulator_cations": 0.0, "bonds_along_the_face": 0.0, "share_with_under_four_bonds": 0.062}, "largest_force_left_ev_angstrom": 0.144, "quench_ps": 13.8, "structure_from_learned_potential": {"lattice_angstrom": [[11.361, 0.0, 0.0], [0.0, 11.361, 0.0], [0.0, 0.0, 37.427]], "sites_fractional": [["Ge", 0.9799, 0.9985, 0.3781], ["Ge", 0.2475, 0.2729, 0.3798], ["Ge", 0.0207, 0.5411, 0.3704], ["Ge", 0.2408, 0.7258, 0.3822], ["Ge", 0.5126, 0.0208, 0.369], ["Ge", 0.7262, 0.2257, 0.375], ["Ge", 0.5282, 0.5042, 0.3896], ["Ge", 0.7779, 0.7973, 0.3956], ["Ge", 0.1244, 0.386, 0.3386], ["Ge", 0.3674, 0.1392, 0.339], ["Ge", 0.1328, 0.8809, 0.346], ["Ge", 0.3875, 0.6154, 0.3453], ["Ge", 0.6227, 0.3807, 0.3414], ["Ge", 0.8704, 0.1251, 0.3376], ["Ge", 0.6326, 0.8625, 0.3441], ["Ge", 0.8566, 0.6487, 0.3439], ["Ge", 0.0011, 0.2515, 0.3027], ["Ge", 0.2495, 0.0013, 0.3044], ["Ge", 0.0049, 0.7535, 0.3059], ["Ge", 0.2589, 0.5053, 0.3033], ["Ge", 0.5012, 0.257, 0.3027], ["Ge", 0.7465, 0.993, 0.3032], ["Ge", 0.5012, 0.7456, 0.3055], ["Ge", 0.7535, 0.5028, 0.3046], ["Ge", 0.125, 0.125, 0.2656], ["Ge", 0.375, 0.375, 0.2656], ["Ge", 0.125, 0.625, 0.2656], ["Ge", 0.375, 0.875, 0.2656], ["Ge", 0.625, 0.125, 0.2656], ["Ge", 0.875, 0.375, 0.2656], ["Ge", 0.625, 0.625, 0.2656], ["Ge", 0.875, 0.875, 0.2656], ["Ge", 0.0, 0.0, 0.2277], ["Ge", 0.25, 0.25, 0.2277], ["Ge", 0.0, 0.5, 0.2277], ["Ge", 0.25, 0.75, 0.2277], ["Ge", 0.5, 0.0, 0.2277], ["Ge", 0.75, 0.25, 0.2277], ["Ge", 0.5, 0.5, 0.2277], ["Ge", 0.75, 0.75, 0.2277], ["Ge", 0.125, 0.375, 0.1897], ["Ge", 0.375, 0.125, 0.1897], ["Ge", 0.125, 0.875, 0.1897], ["Ge", 0.375, 0.625, 0.1897], ["Ge", 0.625, 0.375, 0.1897], ["Ge", 0.875, 0.125, 0.1897], ["Ge", 0.625, 0.875, 0.1897], ["Ge", 0.875, 0.625, 0.1897], ["Ge", 0.0, 0.25, 0.1518], ["Ge", 0.25, 0.0, 0.1518], ["Ge", 0.0, 0.75, 0.1518], ["Ge", 0.25, 0.5, 0.1518], ["Ge", 0.5, 0.25, 0.1518], ["Ge", 0.75, 0.0, 0.1518], ["Ge", 0.5, 0.75, 0.1518], ["Ge", 0.75, 0.5, 0.1518], ["Ge", 0.125, 0.125, 0.1138], ["Ge", 0.375, 0.375, 0.1138], ["Ge", 0.125, 0.625, 0.1138], ["Ge", 0.375, 0.875, 0.1138], ["Ge", 0.625, 0.125, 0.1138], ["Ge", 0.875, 0.375, 0.1138], ["Ge", 0.625, 0.625, 0.1138], ["Ge", 0.875, 0.875, 0.1138], ["Ge", 0.0042, 0.003, 0.0762], ["Ge", 0.2481, 0.2512, 0.0728], ["Ge", 0.0049, 0.4989, 0.0729], ["Ge", 0.257, 0.7424, 0.0744], ["Ge", 0.4985, 0.0009, 0.0764], ["Ge", 0.7571, 0.2496, 0.0766], ["Ge", 0.4952, 0.5011, 0.0749], ["Ge", 0.7525, 0.7493, 0.0772], ["Ge", 0.123, 0.37, 0.0307], ["Ge", 0.3845, 0.1275, 0.0358], ["Ge", 0.1458, 0.8904, 0.0413], ["Ge", 0.3835, 0.6239, 0.0313], ["Ge", 0.6322, 0.379, 0.0415], ["Ge", 0.8908, 0.1361, 0.0378], ["Ge", 0.6208, 0.8671, 0.042], ["Ge", 0.8793, 0.637, 0.0374], ["Ge", 0.009, 0.2342, 0.9843], ["Ge", 0.2949, 0.9713, 0.9989], ["Ge", 0.0189, 0.7733, 0.0049], ["Ge", 0.2742, 0.4766, 0.9901], ["Ge", 0.5485, 0.2261, 0.0035], ["Ge", 0.7401, 0.0114, 0.0123], ["Ge", 0.5172, 0.7561, 0.9952], ["Ge", 0.7227, 0.5317, 0.0055], ["O", 0.4946, 0.7453, 0.5431], ["O", 0.6077, 0.6021, 0.6993], ["P", 0.8522, 0.6587, 0.7361], ["O", 0.1126, 0.6009, 0.6629], ["O", 0.4161, 0.9958, 0.6704], ["O", 0.5495, 0.3895, 0.4232], ["O", 0.5455, 0.2684, 0.9563], ["O", 0.7584, 0.2765, 0.6207], ["P", 0.8081, 0.8554, 0.8934], ["O", 0.0736, 0.664, 0.9145], ["O", 0.1271, 0.895, 0.5029], ["O", 0.8642, 0.0168, 0.5363], ["O", 0.4528, 0.4955, 0.8528], ["O", 0.6511, 0.8659, 0.496], ["O", 0.3596, 0.186, 0.5575], ["O", 0.6145, 0.6218, 0.9878], ["O", 0.6867, 0.3932, 0.6975], ["P", 0.1846, 0.8784, 0.5368], ["O", 0.1551, 0.243, 0.4191], ["O", 0.3451, 0.3666, 0.5975], ["P", 0.3665, 0.0549, 0.5676], ["O", 0.3512, 0.3603, 0.4039], ["O", 0.2774, 0.3423, 0.6742], ["O", 0.7748, 0.632, 0.8398], ["O", 0.8915, 0.1293, 0.6549], ["O", 0.2603, 0.9905, 0.5491], ["P", 0.8522, 0.2481, 0.7696], ["P", 0.6417, 0.3394, 0.8039], ["P", 0.9203, 0.8545, 0.8245], ["P", 0.3741, 0.088, 0.6474], ["O", 0.6477, 0.1147, 0.9918], ["O", 0.5189, 0.7911, 0.4433], ["O", 0.6337, 0.1037, 0.3843], ["O", 0.8356, 0.1656, 0.738], ["O", 0.1204, 0.6755, 0.9832], ["O", 0.4702, 0.1904, 0.4282], ["O", 0.4517, 0.1951, 0.6403], ["O", 0.2123, 0.6626, 0.7393], ["O", 0.0377, 0.4261, 0.5885], ["Ga", 0.4059, 0.3499, 0.6429], ["O", 0.972, 0.0849, 0.958], ["P", 0.8204, 0.3319, 0.4496], ["P", 0.8193, 0.9728, 0.5701], ["O", 0.9259, 0.4898, 0.8122], ["O", 0.8934, 0.948, 0.912], ["O", 0.6454, 0.452, 0.8889], ["P", 0.8135, 0.5491, 0.8093], ["O", 0.106, 0.2205, 0.7012], ["P", 0.4324, 0.3037, 0.937], ["O", 0.418, 0.9897, 0.408], ["O", 0.2526, 0.7774, 0.6428], ["P", 0.5354, 0.4149, 0.869], ["O", 0.3237, 0.0728, 0.4657], ["O", 0.6818, 0.8915, 0.9026], ["O", 0.5211, 0.4497, 0.6553], ["P", 0.1011, 0.938, 0.7168], ["Ga", 0.741, 0.5908, 0.8873], ["O", 0.2757, 0.7679, 0.5381], ["O", 0.7996, 0.946, 0.9716], ["O", 0.9091, 0.8772, 0.3973], ["O", 0.5541, 0.3371, 0.7743], ["O", 0.6655, 0.5778, 0.3995], ["P", 0.1055, 0.7288, 0.7346], ["P", 0.4418, 0.4444, 0.7598], ["O", 0.0921, 0.2953, 0.6409], ["O", 0.3453, 0.0329, 0.6073], ["O", 0.305, 0.7599, 0.4275], ["P", 0.3951, 0.7722, 0.517], ["O", 0.1091, 0.8391, 0.5693], ["O", 0.5848, 0.312, 0.8414], ["O", 0.9589, 0.2426, 0.7906], ["O", 0.1613, 0.1419, 0.9033], ["O", 0.7035, 0.8907, 0.4314], ["O", 0.4123, 0.8861, 0.4989], ["P", 0.182, 0.2507, 0.6697], ["O", 0.8391, 0.7323, 0.9026], ["O", 0.979, 0.5313, 0.9631], ["P", 0.6068, 0.89, 0.4591], ["O", 0.4881, 0.5562, 0.7729], ["O", 0.8742, 0.8738, 0.789], ["O", 0.8621, 0.4875, 0.9073], ["P", 0.2168, 0.1391, 0.938], ["P", 0.5699, 0.4827, 0.6922], ["P", 0.4362, 0.3258, 0.437], ["Ga", 0.9472, 0.1644, 0.6995], ["O", 0.4632, 0.328, 0.8978], ["O", 0.1607, 0.217, 0.9689], ["O", 0.9051, 0.8797, 0.59], ["Ga", 0.5822, 0.8869, 0.5411], ["O", 0.9592, 0.2901, 0.449], ["O", 0.7938, 0.6232, 0.7734], ["O", 0.9987, 0.863, 0.9643], ["O", 0.2408, 0.0169, 0.9555], ["O", 0.9465, 0.3201, 0.9466], ["O", 0.8212, 0.8917, 0.8532], ["O", 0.7644, 0.2515, 0.4209], ["P", 0.0195, 0.2292, 0.4157], ["O", 0.3856, 0.6734, 0.486], ["O", 0.8452, 0.543, 0.7117], ["O", 0.0342, 0.7753, 0.6284], ["O", 0.1254, 0.6257, 0.3946], ["O", 0.9738, 0.2879, 0.3825], ["O", 0.4845, 0.0098, 0.5558], ["O", 0.7948, 0.0678, 0.6], ["O", 0.7806, 0.4439, 0.9685], ["P", 0.1422, 0.7203, 0.6522], ["P", 0.0583, 0.3065, 0.5998], ["O", 0.5791, 0.8172, 0.9553], ["P", 0.4256, 0.0665, 0.4428], ["O", 0.4786, 0.4215, 0.718], ["O", 0.0283, 0.8128, 0.8409], ["O", 0.9011, 0.3379, 0.6916], ["P", 0.8897, 0.4443, 0.944], ["O", 0.2419, 0.137, 0.654], ["O", 0.6129, 0.6777, 0.904], ["P", 0.844, 0.1818, 0.6202], ["O", 0.7354, 0.242, 0.7968], ["O", 0.393, 0.3468, 0.4726], ["O", 0.6735, 0.5817, 0.469], ["O", 0.9886, 0.004, 0.7106], ["O", 0.4628, 0.8465, 0.8973], ["P", 0.7397, 0.5761, 0.4359], ["O", 0.8089, 0.7645, 0.7197], ["O", 0.8272, 0.4628, 0.4315], ["O", 0.5475, 0.0147, 0.4592], ["O", 0.4444, 0.5894, 0.4277], ["O", 0.3509, 0.1942, 0.9375], ["O", 0.0886, 0.8556, 0.7525], ["O", 0.9903, 0.6572, 0.7447], ["O", 0.3786, 0.4038, 0.9584], ["O", 0.818, 0.3771, 0.7524], ["O", 0.7699, 0.3284, 0.4849], ["P", 0.2829, 0.3086, 0.5661], ["O", 0.7052, 0.8986, 0.5705], ["O", 0.2643, 0.3761, 0.534], ["O", 0.3813, 0.8491, 0.9902], ["P", 0.5685, 0.8003, 0.9138], ["P", 0.8139, 0.4095, 0.7112], ["O", 0.2171, 0.9875, 0.7119], ["P", 0.4117, 0.7019, 0.4456], ["O", 0.6998, 0.4613, 0.8089], ["P", 0.0943, 0.604, 0.9479], ["O", 0.1947, 0.512, 0.9496], ["O", 0.1675, 0.2413, 0.5811], ["O", 0.9954, 0.0944, 0.4174], ["O", 0.0791, 0.9975, 0.6168], ["P", 0.0357, 0.8858, 0.6035], ["O", 0.3324, 0.3822, 0.7669], ["O", 0.9588, 0.212, 0.5955], ["P", 0.9188, 0.965, 0.9532], ["O", 0.8232, 0.6823, 0.4272], ["O", 0.0864, 0.798, 0.6955]]}, "structure_after_r2scan": {"lattice_angstrom": [[11.361, 0.0, 0.0], [0.0, 11.361, 0.0], [0.0, 0.0, 37.427]], "sites_fractional": [["Ge", 0.9683, 0.0083, 0.3796], ["Ge", 0.2343, 0.2795, 0.3771], ["Ge", 0.0057, 0.5561, 0.3643], ["Ge", 0.2274, 0.7316, 0.3798], ["Ge", 0.5067, 0.0331, 0.3691], ["Ge", 0.7195, 0.2346, 0.3746], ["Ge", 0.5141, 0.5069, 0.3868], ["Ge", 0.7467, 0.8319, 0.402], ["Ge", 0.1131, 0.3924, 0.3369], ["Ge", 0.3591, 0.1439, 0.3381], ["Ge", 0.1211, 0.8875, 0.3466], ["Ge", 0.3776, 0.6207, 0.3451], ["Ge", 0.6173, 0.3861, 0.3409], ["Ge", 0.8649, 0.1335, 0.3382], ["Ge", 0.6245, 0.8721, 0.3452], ["Ge", 0.8374, 0.6627, 0.3415], ["Ge", 0.999, 0.2508, 0.3017], ["Ge", 0.2461, 0.9998, 0.3041], ["Ge", 0.0026, 0.7522, 0.3053], ["Ge", 0.2566, 0.5048, 0.3025], ["Ge", 0.5005, 0.2574, 0.3024], ["Ge", 0.7474, 0.9945, 0.3037], ["Ge", 0.5005, 0.7457, 0.3057], ["Ge", 0.7542, 0.5031, 0.3035], ["Ge", 0.125, 0.125, 0.2656], ["Ge", 0.375, 0.375, 0.2656], ["Ge", 0.125, 0.625, 0.2656], ["Ge", 0.375, 0.875, 0.2656], ["Ge", 0.625, 0.125, 0.2656], ["Ge", 0.875, 0.375, 0.2656], ["Ge", 0.625, 0.625, 0.2656], ["Ge", 0.875, 0.875, 0.2656], ["Ge", 0.0, 0.0, 0.2277], ["Ge", 0.25, 0.25, 0.2277], ["Ge", 0.0, 0.5, 0.2277], ["Ge", 0.25, 0.75, 0.2277], ["Ge", 0.5, 0.0, 0.2277], ["Ge", 0.75, 0.25, 0.2277], ["Ge", 0.5, 0.5, 0.2277], ["Ge", 0.75, 0.75, 0.2277], ["Ge", 0.125, 0.375, 0.1897], ["Ge", 0.375, 0.125, 0.1897], ["Ge", 0.125, 0.875, 0.1897], ["Ge", 0.375, 0.625, 0.1897], ["Ge", 0.625, 0.375, 0.1897], ["Ge", 0.875, 0.125, 0.1897], ["Ge", 0.625, 0.875, 0.1897], ["Ge", 0.875, 0.625, 0.1897], ["Ge", 0.0, 0.25, 0.1518], ["Ge", 0.25, 0.0, 0.1518], ["Ge", 0.0, 0.75, 0.1518], ["Ge", 0.25, 0.5, 0.1518], ["Ge", 0.5, 0.25, 0.1518], ["Ge", 0.75, 0.0, 0.1518], ["Ge", 0.5, 0.75, 0.1518], ["Ge", 0.75, 0.5, 0.1518], ["Ge", 0.125, 0.125, 0.1138], ["Ge", 0.375, 0.375, 0.1138], ["Ge", 0.125, 0.625, 0.1138], ["Ge", 0.375, 0.875, 0.1138], ["Ge", 0.625, 0.125, 0.1138], ["Ge", 0.875, 0.375, 0.1138], ["Ge", 0.625, 0.625, 0.1138], ["Ge", 0.875, 0.875, 0.1138], ["Ge", 0.0017, 0.004, 0.0768], ["Ge", 0.2452, 0.2522, 0.0729], ["Ge", 0.0031, 0.4994, 0.0734], ["Ge", 0.2541, 0.7426, 0.0746], ["Ge", 0.4956, 0.0031, 0.077], ["Ge", 0.755, 0.25, 0.0768], ["Ge", 0.4935, 0.4998, 0.0752], ["Ge", 0.7519, 0.7497, 0.0778], ["Ge", 0.1119, 0.3653, 0.0312], ["Ge", 0.3784, 0.127, 0.0355], ["Ge", 0.1371, 0.8876, 0.0414], ["Ge", 0.3763, 0.6198, 0.0322], ["Ge", 0.627, 0.3749, 0.0413], ["Ge", 0.8822, 0.13, 0.0379], ["Ge", 0.6146, 0.8646, 0.0435], ["Ge", 0.8762, 0.6354, 0.0376], ["Ge", 0.9981, 0.2264, 0.9862], ["Ge", 0.2864, 0.9687, 0.0007], ["Ge", 0.0143, 0.7675, 0.0048], ["Ge", 0.2588, 0.4745, 0.9944], ["Ge", 0.5429, 0.2218, 0.003], ["Ge", 0.7303, 0.0071, 0.0133], ["Ge", 0.5099, 0.7511, 0.9987], ["Ge", 0.7197, 0.5294, 0.0075], ["O", 0.448, 0.7295, 0.5415], ["O", 0.5789, 0.5781, 0.6953], ["P", 0.8295, 0.6236, 0.7401], ["O", 0.0788, 0.5706, 0.671], ["O", 0.3792, 0.9649, 0.6827], ["O", 0.5347, 0.3962, 0.4223], ["O", 0.5313, 0.258, 0.9552], ["O", 0.721, 0.2385, 0.6301], ["P", 0.7897, 0.8442, 0.8946], ["O", 0.0704, 0.6545, 0.9144], ["O", 0.0732, 0.8913, 0.5139], ["O", 0.8204, 0.9824, 0.5439], ["O", 0.4498, 0.5065, 0.8558], ["O", 0.6078, 0.8675, 0.5021], ["O", 0.3243, 0.148, 0.5702], ["O", 0.6109, 0.6192, 0.9906], ["O", 0.6453, 0.3657, 0.7055], ["P", 0.1403, 0.8531, 0.5444], ["O", 0.1464, 0.2544, 0.4173], ["O", 0.2948, 0.3329, 0.6066], ["P", 0.331, 0.016, 0.5785], ["O", 0.3454, 0.3631, 0.3991], ["O", 0.2367, 0.3039, 0.6831], ["O", 0.7482, 0.6132, 0.843], ["O", 0.8556, 0.0875, 0.6623], ["O", 0.2238, 0.9535, 0.5606], ["P", 0.81, 0.2167, 0.777], ["P", 0.6062, 0.3222, 0.8094], ["P", 0.9008, 0.8738, 0.8256], ["P", 0.3376, 0.0507, 0.6575], ["O", 0.6393, 0.1082, 0.9912], ["O", 0.4906, 0.7988, 0.4464], ["O", 0.6285, 0.1125, 0.3857], ["O", 0.7974, 0.1319, 0.7459], ["O", 0.1162, 0.6701, 0.9832], ["O", 0.454, 0.1962, 0.4299], ["O", 0.4116, 0.1592, 0.6487], ["O", 0.1894, 0.6337, 0.7468], ["O", 0.9938, 0.387, 0.595], ["Ga", 0.3626, 0.3129, 0.651], ["O", 0.9543, 0.0736, 0.9603], ["P", 0.814, 0.3518, 0.4481], ["P", 0.7806, 0.9358, 0.578], ["O", 0.9017, 0.4678, 0.8177], ["O", 0.8738, 0.9384, 0.9135], ["O", 0.6302, 0.4368, 0.8936], ["P", 0.7893, 0.5261, 0.8142], ["O", 0.0635, 0.1845, 0.7083], ["P", 0.4123, 0.2991, 0.9408], ["O", 0.4162, 0.9945, 0.4075], ["O", 0.2149, 0.7464, 0.6477], ["P", 0.5162, 0.4154, 0.8735], ["O", 0.2844, 0.0746, 0.4572], ["O", 0.6627, 0.8766, 0.9047], ["O", 0.4842, 0.4075, 0.6606], ["P", 0.0644, 0.905, 0.7262], ["Ga", 0.7253, 0.5772, 0.8906], ["O", 0.2296, 0.7444, 0.5365], ["O", 0.7868, 0.9308, 0.974], ["O", 0.8846, 0.8988, 0.4003], ["O", 0.5183, 0.3297, 0.7799], ["O", 0.6496, 0.5853, 0.3964], ["P", 0.0788, 0.6915, 0.7408], ["P", 0.4245, 0.4527, 0.7662], ["O", 0.0565, 0.2574, 0.6471], ["O", 0.317, 0.9879, 0.6182], ["O", 0.2826, 0.7664, 0.4253], ["P", 0.349, 0.7653, 0.5162], ["O", 0.0751, 0.7976, 0.577], ["O", 0.5475, 0.3019, 0.8473], ["O", 0.9114, 0.2136, 0.8003], ["O", 0.1405, 0.1254, 0.906], ["O", 0.673, 0.9078, 0.4393], ["O", 0.3578, 0.8826, 0.5001], ["P", 0.1416, 0.2125, 0.6771], ["O", 0.8256, 0.7221, 0.9031], ["O", 0.9778, 0.5222, 0.9634], ["P", 0.5699, 0.8973, 0.4653], ["O", 0.4966, 0.555, 0.7753], ["O", 0.8579, 0.9217, 0.7923], ["O", 0.8518, 0.4782, 0.9092], ["P", 0.2029, 0.1262, 0.9396], ["P", 0.5351, 0.4586, 0.6954], ["P", 0.4196, 0.334, 0.435], ["Ga", 0.9058, 0.1267, 0.7071], ["O", 0.4274, 0.3495, 0.9033], ["O", 0.1488, 0.199, 0.9719], ["O", 0.8701, 0.8446, 0.5965], ["Ga", 0.5473, 0.8569, 0.5488], ["O", 0.9532, 0.3119, 0.4465], ["O", 0.7694, 0.5963, 0.7776], ["O", 0.9863, 0.8524, 0.9641], ["O", 0.2372, 0.0051, 0.9562], ["O", 0.937, 0.312, 0.9484], ["O", 0.7971, 0.8858, 0.8549], ["O", 0.7571, 0.268, 0.4203], ["P", 0.0107, 0.2422, 0.4145], ["O", 0.3491, 0.6702, 0.4835], ["O", 0.8094, 0.5086, 0.7165], ["O", 0.996, 0.7434, 0.6367], ["O", 0.1125, 0.6299, 0.3903], ["O", 0.966, 0.2951, 0.3804], ["O", 0.4469, 0.9739, 0.5642], ["O", 0.7542, 0.0302, 0.6078], ["O", 0.7773, 0.4393, 0.9711], ["P", 0.1071, 0.6901, 0.6599], ["P", 0.0176, 0.268, 0.6064], ["O", 0.5596, 0.8144, 0.958], ["P", 0.4006, 0.0722, 0.4418], ["O", 0.4406, 0.4189, 0.7239], ["O", 0.0051, 0.8193, 0.8405], ["O", 0.8573, 0.2997, 0.6973], ["P", 0.8835, 0.4373, 0.9457], ["O", 0.2033, 0.0987, 0.662], ["O", 0.6021, 0.6618, 0.9114], ["P", 0.8053, 0.1428, 0.6284], ["O", 0.688, 0.2146, 0.802], ["O", 0.3643, 0.3625, 0.4686], ["O", 0.6554, 0.5944, 0.4656], ["O", 0.9509, 0.9661, 0.718], ["O", 0.4449, 0.8219, 0.8995], ["P", 0.7222, 0.5899, 0.4326], ["O", 0.7954, 0.7331, 0.7239], ["O", 0.8157, 0.4813, 0.4288], ["O", 0.5072, 0.0202, 0.4658], ["O", 0.4271, 0.6005, 0.4249], ["O", 0.3321, 0.1899, 0.9372], ["O", 0.0489, 0.8144, 0.7598], ["O", 0.9676, 0.6107, 0.7479], ["O", 0.366, 0.3809, 0.9702], ["O", 0.7819, 0.3454, 0.7585], ["O", 0.7685, 0.3505, 0.4839], ["P", 0.2443, 0.2697, 0.5742], ["O", 0.6685, 0.8577, 0.5786], ["O", 0.2385, 0.3302, 0.5404], ["O", 0.3695, 0.8426, 0.997], ["P", 0.5524, 0.7853, 0.917], ["P", 0.775, 0.3755, 0.7173], ["O", 0.1785, 0.9604, 0.7246], ["P", 0.3859, 0.7056, 0.4447], ["O", 0.6778, 0.4355, 0.815], ["P", 0.0921, 0.5967, 0.948], ["O", 0.1954, 0.5073, 0.951], ["O", 0.1246, 0.2042, 0.5864], ["O", 0.9845, 0.1085, 0.418], ["O", 0.0446, 0.963, 0.6221], ["P", 0.0004, 0.8498, 0.6104], ["O", 0.3087, 0.4148, 0.7781], ["O", 0.9185, 0.1727, 0.6031], ["P", 0.9033, 0.954, 0.9543], ["O", 0.8009, 0.7003, 0.4238], ["O", 0.0623, 0.7651, 0.7023]]}, "definitions": "The barrier for holes is the channel's valence edge less the insulator's, and that for electrons is the insulator's conduction edge less the channel's. By our own rule, the glass's valence edge passes over one filled level for every 20 anions, which in oxides usually puts it 0.2 to 0.7 eV under the highest, and with nitrogen can put it further. Its conduction edge passes over up to as many empty levels that are spread over fewer than ten atoms.", "notes_on_the_results": {"why_null": "Most of this design's stacks have no gap, so charge can cross their interfaces and pin the line-up. The mean barriers are left null, as are those of each stack with no gap."}, "run_times": ["r²SCAN and HSE06 on the channel's crystal in our DFT code (8 atoms): 44 s on 16 vCPUs (Intel Xeon).", "melt, quench and vibrations of the glass with PET-MAD, 6 runs (109 atoms): 1,324 to 4,031 s each on 4 vCPUs (AMD EPYC, Intel Xeon).", "r²SCAN relaxation of the glass in our DFT code, 6 runs (109 atoms): 533 to 1,363 s each on 16 vCPUs (AMD EPYC, Intel Xeon).", "levels of the glass in our DFT code, once with HSE06 and twice with dielectric-dependent PBE0, 6 runs (109 atoms): 267 to 585 s each on 16 vCPUs (AMD EPYC, Intel Xeon).", "melt and quench of the insulator on the channel with PET-MAD, 10 runs (240 atoms): 1,392 to 3,915 s each on 16 vCPUs (AMD EPYC).", "r²SCAN relaxation of the stack in our DFT code, 10 runs (240 atoms): 289 to 1,195 s each on 16 vCPUs (AMD EPYC, Intel Xeon)."]}